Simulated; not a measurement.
{"formula": "NaAgTcCl6", "space_group": "P-31c", "property": "relaxed structure and formation energy", "method": {"name": "r²SCAN", "program": "dft", "known_error": "On oxides and halides in our tests, it missed measured formation enthalpies by 0.07 eV per atom and volumes by 1% on average. Its competing phases and elements may have used any of our builds. Put on one zero, their energies agreed within 0.13 meV per atom in nine of ten, but about one magnetic run in fifty ended in another state."}, "notes": ["A learned potential took the relaxation's first steps, and DFT finished it. No distortion of lower symmetry was looked for, except any that an order of spins or orbitals brings, so the crystal may be unstable against one.", "The hull is built from a list of measured and predicted phases of these elements, in the same method. Most of those were relaxed by a learned potential and then loosely by DFT, which in a few left the potential's cell as it was.", "In our tests the cohesive energies of 22 transition metals missed by 0.4 eV per atom on average, and a compound carries its elements' errors in proportion.", "The density takes Tc's mass number as 98.", "The formation energy is relative to bcc Na, fcc Ag, hcp Tc and Cl₂ molecules.", "Our list of phases has no other structure of this formula, so none was compared.", "Technetium has no stable isotope, so this crystal is radioactive.", "Its gap is called direct or indirect in the zone of the magnetic cell, which is twice as large as the crystal's primitive cell and folds its bands.", "r²SCAN can choose the wrong magnetic order, or give one to a crystal that really has none."], "caution": "Some of these results are doubtful; see the notes after them.", "structure": {"cell": {"a": 6.592, "c": 11.436}, "sites": [["Na", "2c", "1/3", "2/3", 0.25], ["Ag", "2b", 0, 0, 0], ["Tc", "2d", "2/3", "1/3", 0.25], ["Cl", "12i", 0.0421, 0.3719, 0.6294]], "relaxed_in": "r²SCAN", "before_relaxation": {"source": "a calculated one from the Alexandria database", "space_group": "P-31c", "cell": {"a": 6.686, "c": 11.533}, "sites": [["Na", "2c", "1/3", "2/3", 0.25], ["Ag", "2b", 0, 0, 0], ["Tc", "2d", "2/3", "1/3", 0.25], ["Cl", "12i", 0.0447, 0.3746, 0.6298]]}}, "values": {"formation_energy_eV_per_atom": -1.179, "energy_above_hull_meV_per_atom": 14, "cohesive_energy_eV_per_atom": 3.18, "band_gap_eV": 1.7, "gap_is_direct": false, "least_direct_gap_eV": 1.75, "density_g_per_cm3": 3.41, "volume_Å3_per_atom": 23.91, "magnetic_order": "antiferromagnetic", "kind_of_order_is_decided_in_this_method": true, "net_moment_μB_per_formula_unit": 0.0, "dimensions_of_bonding": 3, "is_polar": false, "nearest_neighbours_Å": {"Tc–Cl": 2.37, "Na–Cl": 2.73, "Ag–Cl": 2.76}, "neighbours": {"Na": "6 Cl at 2.73 Å [NaCl₆ octahedron, angles 77 to 97°]", "Ag": "6 Cl at 2.76 Å [AgCl₆ octahedron, angles 86 to 94°]", "Tc": "6 Cl at 2.37 Å [TcCl₆ octahedron]", "Cl": "1 Tc at 2.37 Å, 1 Na at 2.73 Å and 1 Ag at 2.76 Å"}, "shortest_distances_of_other_pairs_Å": {"Na–Tc": 3.81}, "lowest_mixture_of_other_formulas": [{"formula": "Ag2TcCl6", "space_group": "R-3", "share_of_atoms": 0.5, "formation_energy_eV_per_atom": -0.861, "structure_is_by_analogy": true}, {"formula": "Na2TcCl6", "space_group": "P2_1/c", "share_of_atoms": 0.5, "formation_energy_eV_per_atom": -1.525, "structure_is_from": "Alexandria"}], "energy_above_that_mixture_meV_per_atom": 14}, "notes_on_the_results": {"notes": ["Through its 6 Cl, Na shares edges with 3 Tc, and corners with 6 Ag. Through its 6 Cl, Ag shares corners with 6 Na and 6 Tc. Through its 6 Cl, Tc shares edges with 3 Na, and corners with 6 Ag.", "Without a U, the gap in r²SCAN of a compound with moments on an open d shell can be several times too narrow."]}, "run_times": {"relaxation_and_ground_state": ["The learned potential PET-MAD, first guess at the structure, which DFT may not use (18 atoms): 11 s on 4 vCPUs (Intel Xeon).", "r²SCAN single point, 4 runs (18 atoms, 32 k-points): from 10 s (light settings) to 25 s (spin-polarised, light settings) on 4 vCPUs (Intel Xeon), summing to 73 s.", "r²SCAN single point, 6 runs (spin-polarised): from 11 s (36 atoms, 16 k-points, light settings) to 93 s (36 atoms, 72 k-points) on 16 vCPUs (Intel Xeon), summing to 3.2 min.", "r²SCAN relaxation (18 atoms, 32 k-points, spin-polarised, 6 steps): 14 s on 16 vCPUs (Intel Xeon).", "r²SCAN single point with band energies, 2 runs (36 atoms, 72 k-points, spin-polarised): 2.7 min (bands at 40 k-points) and 3.6 min (bands at 53 k-points) on 16 vCPUs (Intel Xeon).", "Together these used 2.7 vCPU-hours."]}}